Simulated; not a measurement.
{"formula": "Cs2CrO4", "space_group": "Pnma", "property": "surface energy and band edges", "of": {"face": "(1 0 0)", "termination": "Cs, with 2 O at 0.22 Å, O at 0.33 Å, Cr at 0.81 Å and O at 2.45 Å beneath it as cut"}, "method": {"name": "r²SCAN on a slab, with HSE06 for the band edges that are marked so", "program": "dft", "known_error": "In our tests on ten faces, ionisation energies were on average 0.4 eV off in HSE06 and 0.8 in r²SCAN, and up to 1.1 and 1.7 too low (MgO), and seven faces' affinities 0.3 and 0.4 eV off on average, and up to 0.9 and 1.2; the surface energy is untested."}, "notes": ["The band edges are the crystal's own, and leave out the face's states in the gap.", "The cut isn't flat, but goes round some atoms.", "The cut breaks 34.0 Cs–O (3.10 to 3.77 Å) bonds per nm², for the two new faces together.", "The slab is bare and stoichiometric. A learned potential (PET-OMat) chose its cut and starting positions, from which r²SCAN relaxed it, with its middle held. A reconstruction may have been missed.", "The remaining notes are on the crystal's structure and ground state.", "In a chromate or an alkali metal's vanadate, the gap in r²SCAN can be too wide, as four were by 15 to 23% in our tests."], "values": {"surface_energy_J_per_m2": 0.3, "ionisation_energy_eV": 6.21, "electron_affinity_eV": 2.72, "ionisation_energy_hse06_eV": 6.96, "electron_affinity_hse06_eV": 2.3, "gap_at_face_eV": 2.86, "filled_surface_states_above_valence_top_eV": 0.63, "tensile_surface_stress_averaged_over_directions_N_per_m": 0.2, "outer_atoms_move_out_from_slab_middle_A": {"Cs": 0.24}}, "structure": {"cell": {"a": 8.452, "b": 6.295, "c": 11.216}, "sites": [["Cs", "4c", 0.0153, 0.25, 0.1949], ["Cs", "4c", 0.3315, 0.25, 0.9101], ["Cr", "4c", 0.2647, 0.25, 0.5799], ["O", "4c", 0.208, 0.25, 0.4393], ["O", "4c", 0.4583, 0.25, 0.5876], ["O", "8d", 0.1948, 0.0361, 0.6455]], "relaxed_in": "r²SCAN", "starting_structure": "a measured one from the Crystallography Open Database", "slab": {"atoms": 84, "thickness_A": 25.4, "surface_cell": {"a": 6.29, "b": 11.22, "gamma": 90.0}}}, "ground_state": {"method": "r²SCAN", "program": "dft", "energy_above_hull_meV_per_atom": 0, "magnetic_order": "none"}, "notes_on_the_results": {"notes": ["Another cut of this face gives 0.28 J/m²."]}, "run_times": {"this_property": ["The learned potential PET-OMat, first guess at the structure, which DFT may not use (28 atoms): 10 s on 4 vCPUs (Intel Xeon).", "The learned potential PET-OMat, screening and relaxations of candidate slabs, 3 runs (at most 128 atoms): from 4.1 min (1 face) to 13 min (13 faces) on 16 vCPUs (AMD EPYC), summing to 23 min.", "r²SCAN relaxation in a fixed cell (28 atoms, 6 k-points, cell with vacuum, 6 steps): 12 s on 16 vCPUs (AMD EPYC).", "r²SCAN single point, 2 runs (28 atoms): 20 s (36 k-points) and 55 s (12 k-points, cell with vacuum) on 4 vCPUs (Intel Xeon 6975P-C).", "r²SCAN relaxation in a fixed cell, 9 runs (6 k-points, cell with vacuum): from 24 s (56 atoms, 5 steps) to 2.3 min (84 atoms, 6 steps) on 16 vCPUs, summing to 8.5 min.", "r²SCAN single point, 10 runs (cell with vacuum): from 19 s (56 atoms, 12 k-points) to 80 s (84 atoms, 8 k-points) on 16 vCPUs, summing to 6.3 min.", "r²SCAN single point, 6 runs: from 43 s (28 atoms, 32 k-points) to 77 s (56 atoms, 4 k-points, cell with vacuum) on 4 vCPUs (Intel Xeon), summing to 5.1 min.", "r²SCAN single point with band energies, 5 runs (cell with vacuum): from 45 s to 2.8 min (both of those: 84 atoms, 8 k-points, bands at 14 k-points) on 16 vCPUs, summing to 7.1 min.", "r²SCAN single point with band energies, 2 runs (28 atoms, bands at 1 k-point): 25 s (18 k-points) and 29 s (12 k-points) on 4 vCPUs (Intel Xeon).", "HSE06 single point with band energies (28 atoms, 12 k-points, bands at 4 k-points): 19 s on 16 vCPUs (AMD EPYC).", "HSE06 single point, 5 runs (cell with vacuum): from 21 s (28 atoms, 4 k-points) to 90 s (56 atoms, 4 k-points) on 16 vCPUs, summing to 4.0 min.", "Together these used 14 vCPU-hours.", "These runs were for 5 cuts of its faces together."]}}